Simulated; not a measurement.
{"formula": "Al2TiO5", "space_group": "Cmc2_1", "property": "Seebeck coefficient against doping and temperature", "of": {"carriers": "electrons"}, "method": {"name": "Boltzmann equation at a constant relaxation time, on r²SCAN's bands with spin–orbit coupling", "program": "The DFT code and BoltzTraP2 26.3.1", "known_error": "In our only tests with gaps over 1 eV in r²SCAN, on three oxides and TiCoSb, whose gaps reach 2.2 eV, it fell short of all 14 measured coefficients, typically by a third. Our checks add no k-points between the lines that a note describes, so a value can occasionally be off by several times what they show, above all where many bands cross near an edge, as in a supercell."}, "notes": ["Each mass is that of one parabolic band with as many electrons and the same conductivity or Seebeck coefficient.", "While one sign of carrier conducts, the coefficient depends on how the relaxation time changes with energy, and not on its length. The second set of values has scattering in proportion to the density of states, which in doped crystals missed measurements by more, nearly always falling short, and sometimes had the wrong sign.", "Doping only moves the Fermi level in the static crystal's bands, which is crude at 10²¹ per cm³. Phonon drag and polarons are left out, and whether the crystal can be so doped or so heated isn't calculated.", "The remaining notes are on the crystal's structure and ground state.", "In a wide-gap oxide of Ti, V, Nb, Ta, Mo or W, the gap in r²SCAN is typically 0 to 15% below the measured edge of absorption, by our tests."], "caution": "Some of these results are doubtful; see the notes after them.", "structure": {"cell": {"a": 3.624, "b": 9.445, "c": 9.525}, "sites": [["Al", "4a", 0, 0.1422, 0], ["Al", "4a", 0, 0.1901, 0.3234], ["Ti", "4a", 0, 0.1263, 0.6311], ["O", "4a", 0, 0.0438, 0.449], ["O", "4a", 0, 0.0595, 0.1808], ["O", "4a", 0, 0.2465, 0.8238], ["O", "4a", 0, 0.307, 0.4955], ["O", "4a", 0, 0.3181, 0.1502]], "relaxed_in": "r²SCAN", "starting_structure": "a calculated one from the Alexandria database"}, "values": {"net_doping_per_cm3": [1e+18, 1e+19, 1e+20, 1e+21], "seebeck_coefficient_microvolt_per_K": {"300 K": [-737, -539, -342, -151], "600 K": [-799, -600, -402, -204], "900 K": [-826, -628, -429, -230]}, "seebeck_coefficient_with_scattering_by_density_of_states_microvolt_per_K": {"300 K": [-710, -512, -315, -135], "600 K": [-793, -594, -397, -204], "900 K": [-824, -625, -427, -229]}, "seebeck_coefficient_by_axis_microvolt_per_K": {"a": {"300 K": [-740, -542, -344, -156], "600 K": [-803, -604, -406, -208], "900 K": [-828, -630, -431, -231]}, "b": {"300 K": [-721, -522, -323, -120], "600 K": [-760, -562, -363, -160], "900 K": [-791, -592, -394, -195]}, "c": {"300 K": [-713, -515, -318, -130], "600 K": [-794, -595, -398, -208], "900 K": [-885, -687, -489, -302]}}, "conductivity_over_relaxation_time_1e18_per_ohm_m_s": {"300 K": [0.0078, 0.078, 0.77, 7.4], "600 K": [0.0069, 0.069, 0.68, 6.6], "900 K": [0.006, 0.06, 0.6, 5.8]}, "conductivity_over_relaxation_time_by_axis_1e18_per_ohm_m_s": {"a": {"300 K": [0.02, 0.2, 2.0, 19], "600 K": [0.018, 0.18, 1.8, 18], "900 K": [0.016, 0.16, 1.6, 16]}, "b": {"300 K": [0.0028, 0.028, 0.27, 2.4], "600 K": [0.0019, 0.019, 0.19, 1.7], "900 K": [0.0014, 0.014, 0.14, 1.2]}, "c": {"300 K": [0.00046, 0.0046, 0.045, 0.39], "600 K": [0.00034, 0.0034, 0.034, 0.31], "900 K": [0.00034, 0.0034, 0.034, 0.33]}}, "fermi_level_above_the_conduction_band_bottom_eV": {"300 K": [-0.16, -0.1, -0.04, 0.03], "600 K": [-0.37, -0.25, -0.13, 0.0], "900 K": [-0.6, -0.42, -0.24, -0.05]}, "conductivity_mass_in_electron_masses": {"300 K": [3.6, 3.6, 3.6, 3.8], "600 K": [4.1, 4.1, 4.1, 4.3], "900 K": [4.7, 4.7, 4.7, 4.9]}, "seebeck_mass_in_electron_masses": {"300 K": [6.6, 6.6, 6.6, 6.2], "600 K": [5.3, 5.3, 5.3, 5.0], "900 K": [4.4, 4.4, 4.4, 4.1]}, "highest_power_factor_over_relaxation_time_1e10_W_per_m_K2_s": {"300 K": 17, "600 K": 27, "900 K": 31}, "doping_at_that_power_factor_per_cm3": {"300 K": 8e+20, "600 K": 1e+21, "900 K": 1e+21}, "seebeck_coefficient_at_that_power_factor_microvolt_per_K": {"300 K": -166, "600 K": -204, "900 K": -230}, "gap_of_these_bands_eV": 3.73}, "ground_state": {"method": "r²SCAN", "program": "dft", "energy_above_hull_meV_per_atom": 34, "magnetic_order": "none"}, "notes_on_the_results": {"notes": ["The bands have a gap of 3.73 eV, against a gap of 3.73 eV without spin–orbit coupling.", "Within 0.3 eV of their bottom, the conduction bands have minima at the zone-boundary point k = (0, 1, 0) (one valley) and at the zone-boundary point k = (0, 1, 0.5) (one valley, 0.01 eV higher). Here k is in the reciprocal axes of the conventional cell. Valleys with a barrier of under 15 meV between them count as one. Where two bands cross, the interpolation can make the crossing look like a valley.", "The sums count the calculated bands' states within 1.2 eV of the band edges, with BoltzTraP2's limit on the Fermi function's argument (fd._FD_XMAX) set to 60. For the second set, our script finds the mean squared velocity at each energy in bins of 0.005 meV, on up to eight randomly shifted k-meshes.", "BoltzTraP2 interpolated the bands from 586 k-points that symmetry leaves distinct, and misses further points near the edges by about 1 meV. The crystal's lattice planes lie up to 9.5 Å apart, so each k-point near a band edge was put on a line of 12 across the zone, at right angles to those planes. As a check, the sums were repeated with lines of half as many, and with a Fourier series that is smoother from one line to the next, each time with other random shifts. That changes the given tables of Seebeck coefficients and conductivities by 4% or less, with a coefficient's size taken as at least 86 μV/K and at most 500.", "The values without an axis are for grains of all orientations side by side. It can conduct under 5% as well along c as it does at best, so the coefficient there is of little use.", "The highest power factor is sought among the dopings of 10¹⁷ to 10²¹ per cm³ that give the coefficient the carriers' own sign, and leave the Fermi level within 0.5 eV of the gap. At 600 and 900 K it is still rising at one of those limits.", "The remaining notes are on the crystal's structure and ground state.", "Another structure of this formula, one from the Materials Project in space group Cmcm, lies 12 meV per atom below the crystal."]}, "run_times": {"this_property": ["r²SCAN+SOC single point with band energies, 3 runs (16 atoms, 80 k-points): from 29 s (bands at 56 k-points) to 68 s (bands at 162 k-points) on 16 vCPUs (Intel Xeon), summing to 2.3 min.", "r²SCAN+SOC single point with band energies, 2 runs (16 atoms, 80 k-points, bands at 195 k-points): 98 s to 1.7 min each on 16 vCPUs (Intel Xeon).", "BoltzTraP2, band interpolation and Boltzmann transport, 3 runs (16 atoms, 32 bands): from 60 s (586 irreducible k-points) to 80 s (349 irreducible k-points) on 4 vCPUs (Intel Xeon), summing to 3.5 min.", "BoltzTraP2, band interpolation and search for valleys (16 atoms, 32 bands, 202 irreducible k-points): 5 s on 4 vCPUs (AMD EPYC).", "Together these used 1.7 vCPU-hours."]}}